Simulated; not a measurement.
{"formula": "PtGeSi", "space_group": "P2_1/c", "property": "electric field gradients and quadrupole couplings", "method": {"name": "r²SCAN", "program": "dft", "known_error": "These runs use's own PAW data, which differ from the ground state's."}, "notes": ["The gradients are for atoms at rest. Vzz is the tensor's principal value of largest size. A coupling is the size of eQVzz/h, for the isotope's tabulated quadrupole moment Q (Stone, IAEA, INDC(NDS)-0833, 2021).", "Spin–orbit coupling is left out, which can move the gradients at and beside Pt. In our tests it moved some heavy elements' by next to nothing, and Bi's in Bi₂Se₃ by over half.", "We haven't compared a gradient at Pt with measurement, so the known error doesn't cover it."], "caution": "Some of these results are doubtful; see the notes after them.", "structure": {"cell": {"a": 6.161, "b": 6.051, "c": 6.183, "beta": 113.25}, "sites": [["Pt", "4e", 0.2196, 0.0078, 0.2034], ["Ge", "4e", 0.3523, 0.6176, 0.1342], ["Si", "4e", 0.1565, 0.1293, 0.8152]], "relaxed_in": "r²SCAN", "starting_structure": "a calculated one from the Alexandria database"}, "values": {"sites": {"Pt": {"Vzz_1e21_V_per_m2": 6.76, "asymmetry": 0.96, "Vzz_axis": "at 73° to its shortest bond (to Si)"}, "Ge": {"Vzz_1e21_V_per_m2": 3.12, "asymmetry": 0.25, "isotope": "73Ge", "quadrupole_coupling_size_MHz": 14.8, "highest_NQR_line_MHz": 2.45}, "Si": {"Vzz_1e21_V_per_m2": -4.16, "asymmetry": 0.87}}}, "ground_state": {"method": "r²SCAN", "program": "dft", "energy_above_hull_meV_per_atom": 92, "magnetic_order": "none"}, "notes_on_the_results": {"notes": ["At Pt, a coarser mesh of k-points changes the gradient by 5%.", "By Löwdin's projections in the DFT code, Pt's d orbitals hold 8.90 electrons, and dxy + dx²−y² − (dxz + dyz)/2 − dz² is +0.03, with z along the axis of Vzz. These counts move charge from anions to cations, so they compare only between sites with like neighbours, and to about 0.03 electron. A positive imbalance makes Vzz more positive, but uneven p orbitals, which aren't counted, often outweigh it.", "The gradient at Pt is what is left of large parts that cancel.", "At Ge and Si, a coarser mesh of k-points may change the gradient by up to a quarter, or by 0.04 × 10²¹ V/m² where it is small.", "Where the asymmetry is near 1, Vzz's sign and axis say little."]}, "run_times": {"this_property": ["r²SCAN single point with electric field gradients (12 atoms, 990 k-points): 2.0 min on 4 vCPUs (Intel Xeon).", "r²SCAN single point with electric field gradients on a coarser k-mesh as a check (12 atoms, 448 k-points): 92 s on 4 vCPUs (Intel Xeon).", "r²SCAN single point (12 atoms, 448 k-points): 16 s on 16 vCPUs (AMD EPYC).", "Together these used 18 vCPU-minutes."]}}